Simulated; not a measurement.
{"formula": "NaPuO2", "space_group": "C2/c", "property": "refractive index and optical absorption", "method": {"name": "r²SCAN by independent particles, moved to HSE06's gap, without excitons, local fields, phonons or spin–orbit coupling", "program": "dft", "known_error": "In our test on PbTe, whose gap spin–orbit coupling nearly closes, this method falsely made it a solar cell of 28% efficiency."}, "notes": ["Spin–orbit coupling, which is left out, splits a partly filled f shell, and may change the gap and this spectrum markedly.", "The onsets share the error of HSE06's gap. We have no test on such magnets, and in our tests on four magnetic dioxides of actinides HSE06 missed the measured gap by 0.3 eV on average.", "Coordinates of k are in the reciprocal axes of the conventional cell.", "The remaining notes are on the crystal's structure and ground state.", "A partly filled 5f shell has several states in r²SCAN, and a calculation can end in one that is up to 0.1 eV per atom above the lowest, with another gap and another ranking of the magnetic orders.", "r²SCAN puts the filled 5f levels of plutonium too high and the empty ones too low, so the real gap may be much wider than r²SCAN's, as it was by 1.5 to 2 eV in our tests of three dioxides.", "The ground state's two gaps alone don't show whether spin–orbit coupling has inverted the bands.", "With spin–orbit coupling a gap in r²SCAN is usually too narrow, unless the bands are inverted, so it needn't be nearer the real one than the gap without.", "r²SCAN can choose the wrong magnetic order, or give one to a crystal that really has none."], "caution": "Some of these results are doubtful; see the notes after them.", "structure": {"cell": {"a": 6.794, "b": 13.643, "c": 6.154, "beta": 123.14}, "sites": [["Na", "4e", 0, 0.0688, 0.25], ["Na", "4e", 0, 0.306, 0.25], ["Pu", "4e", 0, 0.5571, 0.25], ["Pu", "4e", 0, 0.817, 0.25], ["O", "8f", 0.2304, 0.4372, 0.2102], ["O", "8f", 0.2484, 0.1877, 0.2108]], "relaxed_in": "r²SCAN", "starting_structure": "a calculated one from the Open Quantum Materials Database"}, "values": {"refractive_index_at_long_wavelengths": 2.24, "electronic_permittivity": 5.0, "refractive_index_at_589_nm": 2.83, "refractive_index_at_589_nm_by_polarisation": {"at 21° from a": 2.39, "at 20° from b": 2.82, "at 57° from c": 3.22}, "birefringence_at_long_wavelengths": 0.285, "birefringence_at_589_nm": 0.827, "abbe_number": null, "onset_of_direct_absorption_at_1_per_μm_eV": 2.05, "onset_above_band_gap_eV": 0.15, "onset_of_direct_absorption_at_10_per_μm_eV": 2.22, "direct_absorption_at_589_nm_per_μm": 1.9, "efficiency_of_an_ideal_solar_cell_0.5_μm_thick_by_direct_absorption_percent": 19.9}, "ground_state": {"method": "r²SCAN", "program": "dft", "energy_above_hull_meV_per_atom": 0, "magnetic_order": "ferromagnetic", "kind_of_order_is_decided_in_this_method": false}, "notes_on_the_results": {"notes": ["Spin–orbit coupling takes much of r²SCAN's gap, so this spectrum, which lacks it, may be far from the real one.", "Every transition is moved up by 1.42 eV, which makes the least direct gap 2.01 eV, as in HSE06. The band gap in HSE06 is 1.90 eV, and without phonons nothing is absorbed between the two.", "The transition across r²SCAN's least direct gap, at a point near k = (0.21, 0.88, −0.07), is forbidden or nearly so: its Kane energy 2|p|²/m is under 0.01 eV. No transition at that point up to 3.0 eV higher has a mean Kane energy of 1 eV.", "Some polarisation reaches 1 per μm at 2.02 eV, and at 2.10 eV all of them do, a spread of 0.08 eV. The first polarisation lies at 28° from c and the last at 33° from b, 85° apart.", "Up to 9 eV, the mean ε₂, smoothed by 0.1 eV, has a peak of 4.4 at 2.5 eV.", "Light of 589 nm lies above the direct gap, so the index there is the real part of a complex one, which we haven't tested and which can change fast with the wavelength. The mean index doesn't rise from 656 nm to 486, where it is 2.55 and 2.36, so it has no Abbe number.", "Sunlight (AM1.5G) offers 16.9 mA/cm² above the band gap of 1.90 eV, of which a film 500 nm thick on a mirror, with no reflection at its front, absorbs 13.5 by direct transitions. With only the radiative loss of a perfect absorber with that gap, a film's efficiency would be 19.9%. That is as uncertain as the absorption near the edge.", "The shift exceeds the gap that it corrects, so the strength of the absorption near the edge is uncertain. Where that absorption is strong, the index is uncertain too, even at long wavelengths. In a magnet one shift for all transitions is crude, and those within an ion's own shell, which colour many such crystals, are missing. Its magnetic order, with its orbitals, has less symmetry than the given structure, and so adds to any difference between polarisations. Domains, or warmth, would average that part out. With Pu, spin–orbit coupling could lower the edge by anything from almost nothing to about 1.2 eV, and no value from this spectrum is corrected for that. If p, d or f levels of Pu form a band edge, spin–orbit coupling mixes them, which can brighten a weak or forbidden transition, though not one that parity forbids, and can shrink the spread between polarisations. r²SCAN misplaces the f levels of Pu, so the transitions from or to them are unreliable.", "The remaining notes are on the crystal's structure and ground state.", "The ground state's moments on plutonium are the spins alone, without the orbital moments that spin–orbit coupling brings. The real moments on plutonium, and their order, may be quite different, or they may vanish.", "The magnetic order is undecided, since an order that lay near or below parallel spins in rougher runs has no final run on this structure.", "A distortion to a lower symmetry shifts atoms by up to 0.03 Å, which is averaged out in the structure that is given."]}, "run_times": {"this_property": ["HSE06 single point with band energies, 2 runs (16 atoms, 36 k-points, bands at 10 k-points, spin-polarised): 15 to 53 min each on 16 vCPUs (AMD EPYC).", "PBEsol+U single point, 2 runs (16 atoms, 18 k-points, spin-polarised): 19 to 57 s each on 4 vCPUs (AMD EPYC).", "PBEsol+U search for the lowest filling of the orbitals (16 atoms, 18 k-points, spin-polarised, light settings): 95 s on 4 vCPUs (AMD EPYC).", "r²SCAN single point with independent-particle optics, 2 runs (16 atoms, 180 k-points, spin-polarised): 3.4 min (1 k-point for the optics, 70 empty bands) and 25 min (99 empty bands, k·p interpolation between the k-points) on 16 vCPUs (AMD EPYC).", "Together these used 26 vCPU-hours."]}}